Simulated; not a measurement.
{"molecule": "TiCl3", "what": "The cross section and rate for the ionisation of titanium trichloride by electrons, with its polarisability, in the gas", "formula": "Cl3Ti", "about": "Each species is calculated as one molecule in vacuum, in its lowest form found. Molecules are chosen to fill series, and some have never been made.", "series": ["The ions of MCl3, in the gas", "The ions of TiCl2X, in the gas", "The ions of TiX3, in the gas", "The ions of TiCp₃₋ₙClₙ, in the gas", "The ions of TiH₃₋ₙClₙ, in the gas", "The ions of TiMe₃₋ₙClₙ, in the gas", "The ions of TiF₃₋ₙClₙ, in the gas", "The ions of TiClₙ, in the gas", "The ions of TiCl₃₋ₙBrₙ, in the gas", "The ions of TiCl₃₋ₙIₙ, in the gas", "The ions of TiCl₃₋ₙ(NH2)ₙ, in the gas", "The ions of TiCl₃₋ₙ(NMe2)ₙ, in the gas", "The ions of TiCl₃₋ₙ(NEtMe)ₙ, in the gas", "The ions of TiCl₃₋ₙ(NEt2)ₙ, in the gas", "The ions of TiCl₃₋ₙ(OH)ₙ, in the gas", "The ions of TiCl₃₋ₙ(OMe)ₙ, in the gas", "The ions of TiCl₃₋ₙ(OEt)ₙ, in the gas", "The ions of TiCl₃₋ₙ(OiPr)ₙ, in the gas", "The ions of TiCl₃₋ₙ(OtBu)ₙ, in the gas"], "method": {"structure": "The lowest form found of the neutral, a doublet, from starts that the learned potential OrbMol-v2 proposed. It was relaxed in ωB97X-D3(BJ), in PySCF.", "cross_section": "The binary-encounter-Bethe (BEB) model of Kim and Rudd (Phys. Rev. A 50, 3954), a formula with no fitted constant, on the binding and kinetic energies of Hartree–Fock orbitals from PySCF 2.15.1. Those are in def2-TZVP. The level with the largest share (72%) of the orbital that ωB97X-D3(BJ)'s ion lacks is moved to ωB97M-V's vertical ionisation energy, as is any that lies above that, and the others keep Hartree–Fock's energies, which are often too deep. The rates depend strongly on those levels, so they're rougher than the peak. It's the total over all the ions that a collision gives, but leaves out excitation followed by autoionisation. Orbitals of like energies are listed together. Atoms beyond Ne have that basis uncontracted, and SBKJC core potentials, after Huo and Kim (Chem. Phys. Lett. 319, 576). Ionisation from those cores is left out.", "on_G₀W₀'s_levels": "The same sum, on ωB97X-D3(BJ)'s orbitals in that basis, with their binding energies from PySCF's G₀W₀ (density-fitted, by analytic continuation), and with no level moved. Each estimates a band of the photoelectron spectrum, without spin–orbit coupling, though beyond about 20 eV a real band often breaks up into satellites. Levels that DFT puts deeper than 40 eV only keep DFT's energies, and are marked so. A level's make-up is Löwdin's, in the free atoms' orbitals. Each spin has levels of its own, which only roughly stand for the ion's multiplets.", "dipole_and_polarisability": "ωB97M-V without its VV10 term, in PySCF, with all electrons in x2c-TZVPPall and diffuse functions. The polarisability is the electronic part alone, from the dipole in small static fields."}, "checks_against_measurements": ["On 1 measured peak cross section of a transition metal's compound, BEB on Hartree–Fock's levels is off by 0.30 Å² (2.0%), but that is too few to judge. BEB on G₀W₀'s levels is off by 9.7%.", "The rates, and the cross sections away from the peak, aren't checked.", "On 23 measured first photoelectron bands of transition metals' compounds (mostly closed shells), G₀W₀ is off by a mean of 0.25 eV (2.6%) and at most 0.7 eV, which passes the limit of 5% that was set beforehand. Their deeper levels aren't checked.", "On 16 measured polarisabilities (of hydrides, halides, three metallocenes and OsO4), ωB97M-V is off by a mean of 0.31 Å³ (3.6%), which passes the limit of 6% that was set beforehand, as do its trends. It had no case like this one, so this counts as unchecked."], "doubts": ["Some of these results are doubtful; see the notes after them."], "vertical_ionisation_energy_eV": {"ωB97M-V": 9.45, "PBE0-D3(BJ)": 9.24, "r²SCAN-D4": 8.87, "B2GP-PLYP-D3(BJ)": 8.96, "CCSD(T)": 9.1}, "Hartree–Fock_orbitals_[binding_eV,kinetic_eV,electrons]": [[12.6, 23.7, 2], [13.3, 62.9, 1, "moved to the ionisation energy"], [13.4, 22.7, 10], [14.3, 30.0, 4], [14.9, 24.5, 1], [16.1, 67.5, 1], [29.6, 16.0, 6], [50.9, 66.5, 1], [52.4, 65.3, 2], [54.2, 65.9, 3], [82.4, 37.3, 1], [84.3, 37.3, 1]], "BEB_cross_section_Å²": {"10 eV": 0.0257, "12 eV": 0.125, "15 eV": 1.19, "20 eV": 4.32, "30 eV": 8.23, "50 eV": 11.4, "70 eV": 12.0, "100 eV": 11.6, "200 eV": 9.19, "500 eV": 5.37, "1000 eV": 3.25}, "its_peak": {"eV": 73, "Å²": 12.0}, "BEB_rate_coefficient_for_Maxwellian_electrons_m³_per_s": {"kT = 2 eV": {"value": 1.7e-16, "with_the_methods'_highest_and_lowest_ionisation_energies": [1.7e-16, 2e-16]}, "kT = 3 eV": {"value": 1.8e-15, "with_the_methods'_highest_and_lowest_ionisation_energies": [1.8e-15, 1.9e-15]}, "kT = 5 eV": {"value": 1.4e-14, "with_the_methods'_highest_and_lowest_ionisation_energies": [1.4e-14, 1.5e-14]}, "kT = 10 eV": {"value": 8.1e-14, "with_the_methods'_highest_and_lowest_ionisation_energies": [8.1e-14, 8.2e-14]}}, "on_G₀W₀'s_levels": {"G₀W₀_levels_[binding_eV,kinetic_eV,electrons,make-up]": [[9.7, 89.7, 1, "74% Ti 3d"], [12.0, 24.1, 2, "100% Cl 3p"], [12.6, 22.9, 6, "97% Cl 3p"], [12.6, 25.2, 4, "88% Cl 3p"], [13.4, 33.4, 4, "79% Cl 3p"], [13.9, 25.6, 1, "86% Cl 3p"], [14.0, 34.5, 1, "77% Cl 3p"], [24.8, 16.2, 6, "91% Cl 3s"], [44.9, 65.7, 1, "100% Ti 3p", "DFT's"], [46.3, 64.9, 5, "98% Ti 3p", "DFT's"], [71.3, 36.9, 2, "98% Ti 3s", "DFT's"]], "BEB_cross_section_Å²": {"10 eV": 0.01, "12 eV": 0.085, "15 eV": 1.82, "20 eV": 5.25, "30 eV": 9.56, "50 eV": 12.9, "70 eV": 13.5, "100 eV": 13.0, "200 eV": 10.2, "500 eV": 5.9, "1000 eV": 3.56}, "its_peak": {"eV": 70, "Å²": 13.5}, "BEB_rate_coefficient_for_Maxwellian_electrons_m³_per_s": {"kT = 2 eV": 2.3e-16, "kT = 3 eV": 2.3e-15, "kT = 5 eV": 1.7e-14, "kT = 10 eV": 9.5e-14}, "agreement": "Its first level, at 9.69 eV, is 3% above ωB97M-V's vertical ionisation energy. Its peak is 12% above that on Hartree–Fock's levels, and its rate at kT = 3 eV is 29% above theirs."}, "in_ωB97M-V": {"dipole_moment_D": 0.0, "mean_polarisability_Å³": 11.4}, "atoms_in_ωB97X-D3(BJ)_Å": "Ti 0.000 0.000 0.000; Cl 0.498 -2.129 0.121; Cl -1.982 0.623 -0.694; Cl 1.484 1.506 0.572", "notes_on_the_results": {"doubts": ["CCSD(T) is unsure, since its triples move it by 0.82 eV for the vertical ionisation energy."]}, "run_times": ["ωB97X-D3(BJ) relaxations of a neutral species, with its vibrations, and its single points in four functionals and with spin–orbit coupling, and its ions at that structure, its Hartree–Fock orbitals and its dipole in small fields, in PySCF (4 atoms): 705 s on 4 vCPUs (AMD EPYC).", "ωB97X-D3(BJ) single points of a neutral and its cation, with the neutral's Hartree–Fock orbitals and G0W0 levels, in PySCF (4 atoms): 85 s on 4 vCPUs (Intel Xeon)."]}